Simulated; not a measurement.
{"formula": "CeRh2P2", "space_group": "P4/nmm", "property": "surface energy and work function", "of": {"face": "(0 0 1)", "terminations": ["Ce, with Rh at 1.24 Å beneath it as cut", "P, with 2 Rh at 1.30 Å beneath it as cut"]}, "method": {"name": "r²SCAN on a slab", "program": "dft"}, "notes": ["The cut breaks 23.0 Ce–P (3.15 to 3.17 Å), 23.0 Ce–Rh (3.21 Å) and 5.7 Rh–P (2.37 Å) bonds per nm², for the two new faces together.", "The slab's two sides differ, so its energy and stress are their means, and any pair of numbers is in the order of the terminations.", "The slab is bare and stoichiometric. A learned potential (PET-OMat) chose its cut and starting positions, from which r²SCAN relaxed it, with its middle held.", "The remaining notes are on the crystal's structure and ground state.", "r²SCAN leaves the 4f electron of trivalent Ce at the Fermi level, which can make an insulator a metal. A partly filled 4f shell has several states in r²SCAN, and a calculation can end in one that is up to 0.1 eV per atom above the lowest.", "r²SCAN can give a metal moments that are too large, or that the real one lacks, and can choose the wrong order."], "caution": "Some of these results are doubtful; see the notes after them.", "values": {"mean_surface_energy_J_per_m2": null, "work_function_eV": null}, "structure": {"origin_choice": 2, "cell": {"a": 4.172, "c": 9.455}, "sites": [["Ce", "2c", 0.25, 0.25, 0.2578], ["Rh", "2a", 0.75, 0.25, 0], ["Rh", "2c", 0.25, 0.25, 0.611], ["P", "2b", 0.75, 0.25, 0.5], ["P", "2c", 0.25, 0.25, 0.8621]], "relaxed_in": "r²SCAN", "starting_structure": "a calculated one from the Materials Project", "slab": {"atoms": 40, "thickness_A": 18.9, "surface_cell": {"a": 5.89, "b": 5.92, "gamma": 90.0}}}, "ground_state": {"method": "r²SCAN", "program": "dft", "energy_above_hull_meV_per_atom": 0, "magnetic_order": "antiferromagnetic"}, "notes_on_the_results": {"notes": ["Those differ slightly, which adds to the error of any difference between the runs, and can by itself fail a check.", "The slab, or the cell that it's set against, may not have kept the crystal's state of spins and orbitals. So its figures are unreliable, and none is given as a value.", "The remaining notes are on the crystal's structure and ground state.", "Learned potentials relaxed some other structures of this formula and put them higher, and DFT didn't calculate them, so one may still be lower.", "In its magnetic order, a distortion strains the crystal by up to 0.3%, which is averaged out in the structure that is given."], "on_the_method": {"known_error": "None applies, since it gives no value."}}, "run_times": {"this_property": ["The learned potential PET-OMat, first guess at the structure, which DFT may not use (20 atoms): 9 s on 4 vCPUs (AMD EPYC).", "The learned potential PET-OMat, screening and relaxations of candidate slabs, 4 runs: from 43 s (at most 96 atoms, 1 face) to 4.0 min (at most 125 atoms, 6 faces) on 16 vCPUs (AMD EPYC), summing to 8.4 min.", "r²SCAN relaxation in a fixed cell, 3 runs (spin-polarised, cell with vacuum): from 3.4 min (40 atoms, 49 k-points, 4 steps) to 10 min (60 atoms, 28 k-points, 8 steps) on 16 vCPUs (AMD EPYC), summing to 18 min.", "r²SCAN single point, 6 runs (spin-polarised): from 95 s (20 atoms, 700 k-points) to 12 min (60 atoms, 42 k-points, cell with vacuum) on 16 vCPUs (AMD EPYC), summing to 36 min.", "r²SCAN relaxation in a fixed cell, with its SCF unconverged (40 atoms, 49 k-points, spin-polarised, cell with vacuum): 35 min on 16 vCPUs (AMD EPYC).", "r²SCAN relaxation in a fixed cell (40 atoms, 49 k-points, spin-polarised, cell with vacuum, 4 steps): 93 min on 32 vCPUs (AMD EPYC).", "r²SCAN relaxation in a fixed cell (40 atoms, 49 k-points, spin-polarised, cell with vacuum, 5 steps): 50 min on 16 vCPUs (AMD EPYC).", "r²SCAN single point, with its SCF unconverged, 2 runs (40 atoms, 100 k-points, spin-polarised, cell with vacuum): 86 to 87 min each on 16 vCPUs (AMD EPYC).", "r²SCAN single point, 2 runs (40 atoms, 100 k-points, spin-polarised, cell with vacuum): 2.0 to 2.6 h each on 32 vCPUs (Intel Xeon).", "Together these used 284 vCPU-hours.", "These runs were for 5 cuts of its faces together."]}}